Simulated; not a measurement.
{"formula": "LaSc2MgAu4", "space_group": "R-3m", "property": "plasma frequency and Fermi velocity", "method": {"name": "r²SCAN", "program": "The DFT code and BoltzTraP2 26.3.1", "known_error": "In our tests on 28 metals, its plasma frequencies missed the measured ones by 13% in the median and were mostly too high, most of all in the magnets Fe and FeSn, at 1.7 and 2.6 times the measured."}, "notes": ["BoltzTraP2 interpolated the bands from 396 irreducible k-points. The sums over the Fermi surface are at 300 K, without spin–orbit coupling. The plasma frequency is Drude's, unscreened. All electrons are taken to have one mean free path λ, which isn't calculated. Correlations that make electrons heavier are left out."], "values": {"plasma_frequency_eV": 3.22, "rms_fermi_velocity_1e5_m_per_s": 4.01, "resistivity_times_mean_free_path_1e-16_ohm_m2": 20.4, "lowest_plasma_frequency_eV": 3.07, "highest_plasma_frequency_eV": 3.49, "resistivity_times_mean_free_path_along_best_axis_1e-16_ohm_m2": 17.9, "resistivity_times_mean_free_path_along_worst_axis_1e-16_ohm_m2": 21.9}, "structure": {"cell": {"a": 4.718, "c": 26.618}, "sites": [["La", "3a", 0, 0, 0], ["Sc", "6c", 0, 0, 0.2364], ["Mg", "3b", 0, 0, 0.5], ["Au", "6c", 0, 0, 0.1255], ["Au", "6c", 0, 0, 0.3979]], "relaxed_in": "r²SCAN", "starting_structure": "a calculated one from the Alexandria database"}, "ground_state": {"method": "r²SCAN", "program": "dft", "energy_above_hull_meV_per_atom": 39, "magnetic_order": "none"}, "notes_on_the_results": {"notes": ["The plasma frequency is 3.07 eV in the ab plane and 3.49 along c, with a root mean square of 3.22. On their own k-mesh, these sums have 0.53 states per eV and atom at the Fermi level.", "The resistivity times λ is 21.9 × 10⁻¹⁶ Ω m² in the ab plane and 17.9 along c, with a harmonic mean of 20.4."]}, "run_times": {"this_property": ["r²SCAN single point with band energies (8 atoms, 338 k-points, bands at 58 k-points): 20 s on 4 vCPUs (AMD EPYC).", "r²SCAN single point with band energies, 4 runs (8 atoms, 338 k-points): from 10 s (bands at 144 k-points) to 19 s (bands at 320 k-points) on 16 vCPUs (AMD EPYC), summing to 65 s.", "BoltzTraP2, band interpolation and Boltzmann transport, 3 runs (8 atoms): from 2 s (5 bands, 58 irreducible k-points) to 4 s (6 bands, 396 irreducible k-points) on 4 vCPUs (AMD EPYC), summing to 9 s.", "Together these used 19 vCPU-minutes."]}}